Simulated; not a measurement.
{"formula": "SrHfO3", "space_group": "I4/mcm", "property": "point defect", "of": {"defect": "interstitial O"}, "method": {"name": "r²SCAN supercell at one k-point, searched from several starting structures in PBEsol, relaxed in VASP, given its energies by single points in our DFT code, corrected for its size, and set against HSE06's band edges", "program": "VASP 6.6.1 for the supercells' structures, with our DFT code for their energies, our DFT code for the band edges and the permittivity, and pydefect 0.10.1 for the correction", "known_error": "This sort of defect wasn't checked systematically, but donors' levels deeper than 0.1 eV were 0.4 eV from measured ones on average, and anion vacancies' 0.6 eV; formation energies were 0.5 eV off for Schottky and Frenkel pairs, nearly all in halides, and a like calculation of neutral oxygen vacancies was 0.8 eV off. All those tests but the oxygen vacancies' had VASP's energies for the supercells, and not our DFT code's. The cells weren't relaxed again in our DFT code, which would usually change the energies only slightly. A capture's relaxation and emission peak are more sensitive to that."}, "notes": ["Charges from +4 to −2 were calculated, in a supercell of 60 atoms whose images lie 10.0 Å apart. There, at one mean-value k-point, away from Γ, VASP relaxed 22 defect structures with PBEsol, and then, with r²SCAN, the best at each charge that the defect held. A relaxation stops, often at its first step in the second functional, once it is predicted to gain under 4 meV more in the first or 8 meV in the second, and that gain is counted. One that runs out of steps may have up to 50 meV left. The size correction (after Kumagai and Oba) uses a static permittivity of 26 to 38 by axis.", "The remaining notes are on the crystal's structure and ground state.", "A real form can lie above another if it is made at high pressure or temperature. DFT can also misrank two forms, as r²SCAN puts rutile above anatase, and hcp Co above bcc.", "The gap in r²SCAN is typically 20 to 30% too narrow, by our tests.", "With spin–orbit coupling a gap in r²SCAN is usually too narrow, so it needn't be nearer the real one than the gap without."], "caution": "Some of these results are doubtful; see the notes after them.", "values": {"host_band_gap_eV": 5.72, "stable_charges": null, "transition_levels": [{"charges": "+2/0", "above_valence_band_eV": null, "below_conduction_band_eV": null}, {"charges": "0/-2", "above_valence_band_eV": 2.45, "below_conduction_band_eV": 3.28}], "formation_energy_with_fermi_level_at_valence_band_top_eV": {"+2": 1.02, "0": 1.95, "-1": 4.42, "-2": 6.85}, "formation_energy_with_fermi_level_in_mid_gap_eV": 1.12, "growth_for_these_energies": {"favours_the_defect": "most", "chemical_potentials_from_elements_at_0_K_eV": {"O": -1.1}, "in_equilibrium_with": ["O₂ gas at 1000 K and 1 bar"]}, "opposite_growth": {"chemical_potentials_from_elements_at_0_K_eV": {"O": -6.08}, "in_equilibrium_with": ["elemental Hf", "elemental Sr"], "adds_to_formation_energy_eV": 4.97}, "capture_of_a_carrier": {"charge_before": 0, "captures": "electron", "zero_phonon_line_eV": 3.26, "relaxation_energy_eV": null, "mean_phonon_energy_meV": null, "huang_rhys_factor": null, "classical_barrier_to_nonradiative_capture_eV": null, "emission_peak_if_radiative_eV": null, "emission_width_at_300_K_eV": null}}, "structure": {"cell": {"a": 5.742, "c": 8.295}, "sites": [["Sr", "4b", 0, 0.5, 0.25], ["Hf", "4c", 0, 0, 0], ["O", "4a", 0, 0, 0.25], ["O", "8h", 0.1958, 0.6958, 0]], "relaxed_in": "r²SCAN", "starting_structure": "a calculated one from the Materials Project"}, "ground_state": {"method": "r²SCAN", "program": "our DFT code", "energy_above_hull_meV_per_atom": 7, "magnetic_order": "none"}, "notes_on_the_results": {"notes": ["The perfect crystal gains by a distortion that a defect or a carrier set off in another calculation, so it is probably unstable at 0 K, and these numbers are for the undistorted form.", "Aligned by the mean electrostatic potential, HSE06's valence-band top lies 0.71 eV below r²SCAN's, and its conduction-band bottom 0.36 eV above r²SCAN's, whose gap is 4.66 eV with the supercell's settings. These values leave out spin–orbit coupling, which narrows the ground state's gap by 0.12 eV. Unless it is said below, a deep level stays put while those edges move, so its depth changes by that edge's shift.", "The formation energies and levels are from single points in our DFT code with r²SCAN, at the same k-point, on the structures that VASP relaxed: the perfect cell's and the defect's at charges of +2, +1, 0, −1 and −2. The elements' energies are our DFT code's too, as the chemical potentials are. The structures, the spins, the orbitals that decide which states count and the relaxation that follows a capture are VASP's. So are r²SCAN's own gap and band edges above, and the energy by which the perfect crystal traps a carrier, which therefore compares only roughly with the energies here. Any other structure's energy is VASP's, plus the two codes' difference at the nearest of those charges.", "The level (0/−2) takes more than one electron at once, but there the charge −1 lies 0.02 eV higher, so near that a negative U isn't shown.", "At a charge of −2, it has 2 Hf at 2.11 Å, 3 O at 2.33 to 2.56 Å and 2 Sr at 2.34 to 2.44 Å, and one O atom has moved 1.2 Å away from it. At a charge of 0, it has 1 O at 1.50 Å, and one O atom has moved 0.8 Å away from it. At a charge of +2, it has 2 O at 1.48 to 1.52 Å.", "From its element at 0 K, whatever else that would form, it costs 1.10 eV less.", "At a charge of 0 the defect can capture an electron from the conduction-band bottom, which frees 3.26 eV. The energy that the atoms then give to phonons is uncertain, since before they move the captured carrier may lie partly in a band, so it isn't given, and nor is what follows from it. Any error in HSE06's gap passes into these energies. This capture is at the level (0/−1), 2.47 eV above the valence-band top and 3.26 eV below the conduction-band bottom. That isn't among the levels above, since the state at a charge of −1 seems to miss being stable by 0.02 eV (which isn't settled) where it comes nearest. In that state, with one unpaired electron and 91% of the atoms' spin on two O, it has 1 O at 2.00 Å, 2 Hf at 2.18 Å and 1 Sr at 2.39 Å, and one O atom has moved 1.0 Å away from it.", "This method gives each carrier all of its band edge's move from r²SCAN to HSE06, or none of it, though a carrier may really take a part. Carriers in a wide orbital are given all of it, which raises the calculated state by 0.7 eV at a charge of +1, and may be too much. So the energy at a charge of +1 turns on that, and isn't settled. That leaves the list of stable charges and the level (+2/0) unsettled.", "These numbers aren't settled, and are only for information. The charges that came out stable are +2, 0 and −2. With the Fermi level at the valence-band top, the formation energy came out at 1.78 eV at a charge of +1. Counted from the valence-band top, the runs put the level (+2/0) at 0.46 eV.", "O₂ is taken as no richer than at 1000 K and 1 bar, and all else is at 0 K. With the Fermi level less than 2.30 eV below the conduction-band bottom its energy is below zero, so it would form until it had pushed the Fermi level back.", "By this method, the last hole at a charge of +2 is bound hardly more deeply, if at all, than one that traps itself in the perfect crystal, which gains 0.49 eV with its self-interaction avoided. So it may belong or pass to the host, and that charge may not be stable. Each charge's spin was chosen in PBEsol, at a k-point that splits degenerate levels, so a higher one may be the true one. Only its likeliest places were calculated, so a lower one may have been missed. Only the nearest neighbours are listed, so longer bonds may be left out. HSE06 often makes so wide a gap too narrow, by a few tenths of an eV or, in the widest, by over 2 eV, so levels may lie further from one edge or both than is given, and one just inside the true gap may be missed. The edges' error also passes into the formation energies of charged states, and of those with a shallow or localised carrier.", "The remaining notes are on the crystal's structure and ground state.", "The crystal lies 7 meV per atom above another structure of this formula, one from the Materials Project in space group Pnma."]}, "run_times": {"this_property": ["Our DFT code, HSE06 single point with band energies (10 atoms, 75 k-points, bands at 2 k-points): 29 s on 16 vCPUs (AMD EPYC).", "Our DFT code, r²SCAN single point with band energies (10 atoms, 5×5×5 k-mesh, bands at 4 k-points): 9 s on 4 vCPUs (AMD EPYC).", "Our DFT code, r²SCAN DFPT Γ-point phonons, permittivity and Born charges with their ground state (10 atoms, 75 k-points, further k-points of its own for the field's response): 50 s on 4 vCPUs (Intel Xeon 6975P-C).", "pydefect, finite-size charge corrections, 24 runs: 2 to 3 s each on 4 vCPUs, summing to 54 s.", "Our DFT code, r²SCAN single point, 6 runs (1 k-point): from 19 s (60 atoms) to 53 s (61 atoms, spin-polarised, charged cell) on 4 vCPUs (Intel Xeon), summing to 3.1 min.", "Its runs, timed or not, include those on the perfect crystal, and any on an element, but not those behind its hull of competing phases."]}}